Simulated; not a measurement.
{"formula": "Li3PaPu2S6", "space_group": "C2/m", "property": "orbital make-up of the electronic states", "method": {"name": "r²SCAN, with Löwdin's projections of the states", "program": "our DFT code", "known_error": "In our tests on 61 crystals, our DFT code and VASP agreed within 0.05 eV on a centre and 1 point on a share nine times in ten, but another choice of orbitals often changes a share by 10 to 60% of itself, and typically moves a centre by 0.1 eV, or by 0.3 for an early metal's d and 0.7 for a metal's p."}, "notes": ["Our DFT code projects the states on free atoms' orbitals, made orthogonal by Löwdin's method, and our own script averages over energy, so counts and shares are approximate.", "A shell's centre is the mean energy of the middle 80% of its filled states, over all its element's atoms, and its marks are the means around their 10% and 90% points. Its count includes its share of the bonds, so a formally empty shell has one too.", "Energies are from the Fermi level, and states are counted down to −12 eV, or −17 for Pa 6d, Pu 6d and S 3p. A shell may have gaps between its marks, so its centre is a mean and needn't be a level. Weight in a distant band can pull a mark far out, and the centre too.", "In reality the 5f states of Pa and Pu are much changed by spin–orbit coupling and by correlation, which are left out, so their figures are only a rough guide.", "Densities of states are of both spins, and are converged to about 5%, except beside narrow peaks and in dips. Those at the Fermi level are averaged over about 0.1 eV, so beside a steep edge they take in its tail.", "The rest of the states lies in shells that aren't named, such as most elements' outer s, or in no orbital, as between the atoms. Most metals' empty p shells aren't projected on, so their neighbours' counts and shares take in part of that weight.", "The d shells of Pa and Pu are wide enough to take in part of the neighbours' states, so their weight in the filled states and at the Fermi level can be too high.", "The remaining notes are on the crystal's structure and ground state.", "Few compounds of Pa have been made, so a missing competing phase is likelier than usual.", "A partly filled 5f shell has several states in r²SCAN, and a calculation can end in one that is up to 0.1 eV per atom above the lowest, with another gap and another ranking of the magnetic orders.", "The ground state's moments on protactinium and plutonium are the spins alone, without the orbital moments that spin–orbit coupling brings. The real moments on protactinium and plutonium, and their order, may be quite different, or they may vanish.", "r²SCAN puts the filled 5f levels of protactinium and plutonium too high and the empty ones too low, which can close a gap, and then makes its magnetic order unreliable.", "r²SCAN can give a metal moments that are too large, or that the real one lacks, and can choose the wrong order."], "caution": "The crystal's structure or ground state is in some doubt; see the notes after the results.", "structure": {"cell": {"a": 6.918, "b": 12.082, "c": 6.594, "beta": 110.43}, "sites": [["Li", "2a", 0, 0, 0], ["Li", "4g", 0, 0.3379, 0], ["Pa", "2d", 0, 0.5, 0.5], ["Pu", "4h", 0, 0.1672, 0.5], ["S", "4i", 0.2566, 0, 0.7509], ["S", "8j", 0.2454, 0.3384, 0.7552]], "relaxed_in": "r²SCAN", "starting_structure": "a calculated one from the Alexandria database"}, "values": {"filled_shells": {"Pa 6d": {"electrons_per_atom": 2.5, "centre_eV": null, "lower_mark_eV": null, "upper_mark_eV": -2.6}, "Pa 5f": {"electrons_per_atom": 1.8, "centre_eV": -1.59, "lower_mark_eV": -4.1, "upper_mark_eV": -0.2}, "Pu 6d": {"electrons_per_atom": 1.9, "centre_eV": null, "lower_mark_eV": null, "upper_mark_eV": -2.6}, "Pu 5f": {"electrons_per_atom": 5.5, "centre_eV": -0.92, "lower_mark_eV": -2.2, "upper_mark_eV": -0.3}, "S 3p": {"electrons_per_atom": 4.7, "centre_eV": -4.04, "lower_mark_eV": -5.3, "upper_mark_eV": -3.1}}, "states_at_the_fermi_level_per_eV_per_atom": 0.51, "mean_states_per_eV_per_atom_in_ranges_from_the_fermi_level": {"−1.5 to 0 eV": 0.66, "−0.3 to 0 eV": 0.47, "0 to 0.3 eV": 0.4, "0 to 1.5 eV": 0.96}, "shares_at_the_fermi_level_percent": {"Pu 5f": 74, "Pa 5f": 12, "Pu 6d": 5, "Pa 6d": 4, "S 3p": 2, "the rest": 2}, "states_at_the_fermi_level_per_eV_per_atom_of_its_element": {"Pa 6d": 0.24, "Pa 5f": 0.75, "Pu 6d": 0.17, "Pu 5f": 2.26, "S 3p": 0.025}}, "ground_state": {"method": "r²SCAN", "program": "our DFT code", "energy_above_hull_meV_per_atom": 31, "magnetic_order": "ferromagnetic", "kind_of_order_is_decided_in_this_method": false}, "notes_on_the_results": {"notes": ["Part of Pa 6d lies far down, among the s bands, which pull its lower mark down to −13.8 eV, and can pull its centre too, which comes out at −5.75 eV, so neither is given as a value.", "Part of Pu 6d lies far down, among the s bands, which pull its lower mark down to −13.7 eV, and can pull its centre too, which comes out at −5.89 eV, so neither is given as a value.", "Within 1.5 eV of the Fermi level the density of states, per eV and atom and averaged over about 0.1 eV, is highest (1.82) at +1.35 eV. Within 1.5 eV of the Fermi level it is lowest (0.31) at +0.20 eV.", "The remaining notes are on the crystal's structure and ground state.", "The magnetic order is undecided, since the lowest states are too close to rank with confidence."]}, "run_times": {"this_property": ["Our DFT code, r²SCAN single point with density of states (12 atoms, 6×6×6 k-mesh, 1,584-point k-mesh for the density of states, spin-polarised): 5.5 min on 16 vCPUs (Intel Xeon)."]}}